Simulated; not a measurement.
{"formula": "Cs2Cu2PdBr6", "space_group": "C2/m", "property": "Bader charges", "method": {"name": "r²SCAN+rVV10, with Bader's analysis of the density", "program": "our DFT code", "known_error": "In our tests on over 100 crystals, our DFT code's and VASP's mean charges of an element differed by 0.01 e in the median, and by about 0.3 e at most, in perchlorates, where our DFT code's match a calculation with all the electrons."}, "notes": ["Sites are numbered by element in the order of the structure's list, and are given only where an element's atoms differ by 0.05 e or more.", "A Bader charge is not an oxidation state: in a salt it's usually smaller, and in an alloy it also counts how the atoms share the space.", "Our own script averages the atoms' charges, and gives any maximum of the density on a bond between two like atoms of a non-metal or metalloid to those atoms.", "The remaining notes are on the crystal's structure and ground state.", "r²SCAN binds monovalent Cu in halides too weakly against divalent Cu and the metal, by 0.3 to 0.5 eV for each Cu atom in our tests against measurement. So it makes the real CuCl, CuBr and CuI unstable, and halides with less Cu too stable.", "r²SCAN+rVV10 puts Cu's and Ag's filled d levels too high, so such a compound's gap is typically 1 to 2 eV too narrow, and can close."], "values": {"mean_charges_e": {"Cs": 0.84, "Cu": 0.53, "Pd": 0.37, "Br": -0.52}, "charges_of_unlike_sites_e": {"Br1": -0.66, "Br2": -0.45}, "mean_basin_volumes_Å3": {"Cs": 36.9, "Cu": 15.3, "Pd": 20.0, "Br": 34.0}}, "structure": {"cell": {"a": 14.547, "b": 7.297, "c": 6.234, "beta": 97.07}, "sites": [["Cs", "4i", 0.1967, 0, 0.7305], ["Cu", "4i", 0.4818, 0, 0.2721], ["Pd", "2a", 0, 0, 0], ["Br", "4i", 0.3214, 0, 0.2629], ["Br", "8j", 0.0747, 0.236, 0.2465]], "relaxed_in": "r²SCAN+rVV10", "starting_structure": "a calculated one from the Alexandria database"}, "ground_state": {"method": "r²SCAN+rVV10", "program": "our DFT code", "energy_above_hull_meV_per_atom": 17, "magnetic_order": "none"}, "run_times": {"this_property": ["Our DFT code, r²SCAN+rVV10 single point with Bader charges (11 atoms, 120 k-points): 19 s on 16 vCPUs (Intel Xeon)."]}}